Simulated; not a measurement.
{"formula": "YZrAl4", "space_group": "F-43m", "property": "plasma frequency and Fermi velocity", "method": {"name": "r²SCAN", "program": "The DFT code and BoltzTraP2 26.3.1", "known_error": "In our tests on 28 metals, its plasma frequencies missed the measured ones by 13% in the median and were mostly too high, most of all in the magnets Fe and FeSn, at 1.7 and 2.6 times the measured."}, "notes": ["BoltzTraP2 interpolated the bands from 72 irreducible k-points. The sums over the Fermi surface are at 300 K, without spin–orbit coupling. The plasma frequency is Drude's, unscreened. All electrons are taken to have one mean free path λ, which isn't calculated. Correlations that make electrons heavier are left out."], "values": {"plasma_frequency_eV": 2.74, "rms_fermi_velocity_1e5_m_per_s": 4.25, "resistivity_times_mean_free_path_1e-16_ohm_m2": 28.0}, "structure": {"cell": {"a": 7.674}, "sites": [["Y", "4a", 0, 0, 0], ["Zr", "4c", 0.25, 0.25, 0.25], ["Al", "16e", 0.6247, 0.6247, 0.6247]], "relaxed_in": "r²SCAN", "starting_structure": "a calculated one from the Alexandria database"}, "ground_state": {"method": "r²SCAN", "program": "dft", "energy_above_hull_meV_per_atom": 28, "magnetic_order": "none"}, "notes_on_the_results": {"notes": ["On their own k-mesh, these sums have 0.30 states per eV and atom at the Fermi level."]}, "run_times": {"this_property": ["r²SCAN single point with band energies, 3 runs (6 atoms, 432 k-points): from 8 s (bands at 35 k-points) to 22 s (bands at 320 k-points) on 4 vCPUs (AMD EPYC), summing to 40 s.", "BoltzTraP2, band interpolation and Boltzmann transport, 2 runs (6 atoms, 4 bands): 4 s (72 irreducible k-points) and 6 s (35 irreducible k-points) on 4 vCPUs (AMD EPYC).", "Together these used 3.3 vCPU-minutes."]}}